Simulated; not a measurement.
{"reaction": "ZrCpCl3 → ZrCpCl2 + Cl", "what": "Loss of Cl from trichloro(cyclopentadienyl)zirconium as a radical, in the gas", "ligands": {"Cp": "cyclopentadienyl"}, "about": "Each species is calculated as one uncharged molecule in vacuum, in its lowest form found, whatever its form in a real solid, liquid or vapour. Molecules are chosen to fill series, and some have never been made.", "series": ["Loss of Cl from MCpCl3 as a radical, in the gas", "Loss of X from ZrCpX3 as a radical, in the gas", "Loss of Cl from ZrCl3Z as a radical, in the gas", "Loss of Cl from ZrClₙCp₄₋ₙ as a radical, in the gas"], "method": {"program": "The DFT code, in Gaussian basis sets, with all electrons and scalar relativity (X2C).", "structures": "Shapes, conformers and spins were searched with the learned potential OrbMol-v2. The lowest few of each spin were then relaxed in PBE0-D3(BJ), which also gave the harmonic vibrations. That used x2c-TZVPPall on C and H, and the energies' basis on other atoms.", "energies": "Single points on those structures, each with a search for lower electronic states, in x2c-TZVPPall (quadruple zeta from K on) with added diffuse functions, and with no counterpoise correction. Open shells are unrestricted, and so is a singlet where that lowers it. Each species has the spin that is lowest in ωB97M-V, which is the main method. ωB97M(2) is a double hybrid. Its second-order term can fail badly for a partly filled d shell, above all in the first row.", "CCSD(T)": "On restricted Hartree–Fock orbitals, in x2c-TZVPPall, plus MP2's change on going to x2c-QZVPPall with added diffuse functions. Hf to Hg instead have cc-pwCVTZ-PP and cc-pwCVQZ-PP, with core potentials. The valence is correlated, with any shells just under it, and the rest is frozen. It isn't extrapolated to a complete basis.", "thermal_terms": "An ideal gas at 1 bar, of rigid rotors with PBE0-D3(BJ)'s unscaled harmonic vibrations. The entropy of modes under about 100 cm⁻¹ is damped by Grimme's formula. Only one conformer counts, so entropies and free energies of floppy molecules are rough. All the methods share these terms, and the spin–orbit shift.", "charges_and_bond_orders": "Intrinsic charges and spin populations come from the DFT code's own form of intrinsic atomic orbitals, and bond orders are Wiberg–Mayer indices in similar orbitals.", "spin_orbit_coupling": "Its shift is that of self-consistent two-component PBE0, in a triple-zeta basis with spin–orbit core potentials on heavy atoms. A light degenerate radical has its first-order lowering instead, and a free F, Cl or Br atom has its hydride's shift plus that lowering (an atom's from the DFT code's built-in PBE atom)."}, "check_against_measurements": "This reaction counts as unchecked, as the check had too few cases like it. On 30 measured transition metals' bond enthalpies (nearly all to F, Cl or methyl, and none of them to Zr or Hf), ωB97M-V is off by a mean of 18 kJ/mol (4.8%), and passes the marks that were set beforehand.", "check_of_the_search": "Of 139 random reactions that were searched again, with 2.5 times the effort and other random starts, 0 of 263 species and 2 of 32 saddles came out over 4 kJ/mol lower. The largest fall in a barrier was 41 kJ/mol (13%). The reaction enthalpies moved by a mean of 0.1 kJ/mol (0.04%). That leaves out 1 whose repeat hadn't ended.", "products_less_reactants": {"enthalpy_at_298_K_kJ_per_mol": {"ωB97M-V": 457.5, "PBE0-D3(BJ)": 455.6, "r²SCAN-D4": 462.3, "ωB97M(2)": 459.0, "CCSD(T)": 453.9}, "agreement": "The 5 values agree on its sign. They span 8 kJ/mol, or 2% of ωB97M-V's.", "its_parts_kJ_per_mol": {"ωB97M-V electronic energy": 464.5, "spin–orbit shift": -3.7, "PBE0-D3(BJ) zero-point energy": -5.4, "heating to 298 K": 2.2}, "PBE0-D3(BJ)_entropy_at_298_K_J_per_mol_K": 136, "ωB97M-V_Gibbs_energy_at_1_bar_kJ_per_mol": {"298 K": 417, "500 K": 390, "700 K": 363}, "D3(BJ)_dispersion's_part_of_PBE0's_value_kJ_per_mol": 11.4}, "the_broken_bond_in_PBE0-D3(BJ)": {"ligand": "Cl", "distances_Å": {"Zr–Cl": 2.355}, "bond_order": 0.98, "relaxed_force_constant_N_per_m": 215, "ligand's_intrinsic_charge_e": -0.36, "ligand's_Bader_charge_e": -0.63, "electronic_energy_to_part_the_unrelaxed_fragments_kJ_per_mol": 495, "their_relaxation_afterwards_kJ_per_mol": {"the rest": -33, "the ligand": 0}}, "ceilings_on_the_rate": {"method": "A rough ceiling, as no path was searched: the equilibrium constant, times the rate at which the two products would rejoin if every collision of hard spheres 5 Å across did so, and at most kT/h. A barrier to rejoining, a change of spin or the need to line up makes the real rate lower, perhaps by powers of ten. It's the forward rate alone, in the high-pressure limit, so a small molecule at a reactor's pressure can be far slower, and a surface far faster. The rates aren't checked against measurements, and an error of 10 kJ/mol changes one 8-fold at 300 °C. The methods share their entropies, whose error can be tenfold too, and isn't in the spread.", "200 °C": {"log10_of_the_rate_per_s": {"ωB97M-V": -33.6, "PBE0-D3(BJ)": -33.4, "r²SCAN-D4": -34.1, "ωB97M(2)": -33.8, "CCSD(T)": -33.2}, "spread_across_methods_in_powers_of_ten": 0.9, "in_ωB97M-V": {"set_by": "the products' parting", "ΔH_kJ_per_mol": 458, "log10_of_the_prefactor_of_exp(−ΔH/RT)_per_s": 16.9}}, "300 °C": {"log10_of_the_rate_per_s": {"ωB97M-V": -24.8, "PBE0-D3(BJ)": -24.7, "r²SCAN-D4": -25.3, "ωB97M(2)": -25.0, "CCSD(T)": -24.5}, "spread_across_methods_in_powers_of_ten": 0.8, "in_ωB97M-V": {"set_by": "the products' parting", "ΔH_kJ_per_mol": 458, "log10_of_the_prefactor_of_exp(−ΔH/RT)_per_s": 16.9}}, "400 °C": {"log10_of_the_rate_per_s": {"ωB97M-V": -18.7, "PBE0-D3(BJ)": -18.5, "r²SCAN-D4": -19.0, "ωB97M(2)": -18.8, "CCSD(T)": -18.4}, "spread_across_methods_in_powers_of_ten": 0.7, "in_ωB97M-V": {"set_by": "the products' parting", "ΔH_kJ_per_mol": 457, "log10_of_the_prefactor_of_exp(−ΔH/RT)_per_s": 16.8}}}, "species": [{"species": "ZrCpCl3", "name": "trichloro(cyclopentadienyl)zirconium", "formula": "C5H5Cl3Zr", "spin": "singlet", "starts_relaxed": {"by the learned potential": 24, "by DFT, until clearly higher": 1}, "in_PBE0-D3(BJ)": {"bonds_to_the_centre": [{"ligand": "Cp", "count": 1, "binds": "by 5 of its 5 possible donor atoms", "distances_Å": {"Zr–C": [2.486, 2.488, 2.492, 2.493, 2.494]}, "sum_of_those_bonds'_orders": 1.3, "ligand's_intrinsic_charge_e": -0.18}, {"ligand": "Cl", "count": 3, "distances_Å": {"Zr–Cl": 2.355}, "bond_order": 0.98, "relaxed_force_constant_N_per_m": 215, "ligand's_intrinsic_charge_e": -0.36}], "angles_degrees": {"Cl–Zr–Cl": [106], "Cl–Zr–Cp": [112, 113]}, "centre's_charge_e": {"intrinsic": 1.26, "Bader": 2.28}, "dipole_moment_D": 4.1, "highest_filled_level_eV": -7.99, "orbital_gap_eV": 5.93, "zero_point_energy_kJ_per_mol": 232.5, "entropy_at_298_K_J_per_mol_K": 436, "strongest_harmonic_infrared_bands_[cm⁻¹,km/mol]": [[294, 5], [390, 250], [840, 163], [1046, 26], [1486, 9]], "atoms_Å": "Zr 0.000 0.000 0.000; C -0.482 -2.275 0.901; C -0.124 -2.442 -0.454; C 1.235 -2.083 -0.595; C 1.712 -1.683 0.669; C 0.649 -1.797 1.593; H -1.459 -2.446 1.324; H -0.780 -2.761 -1.250; H 1.794 -2.080 -1.517; H 2.703 -1.318 0.889; H 0.692 -1.535 2.640; Cl 0.200 0.546 -2.282; Cl 1.302 1.569 1.177; Cl -2.238 0.446 0.579"}}, {"species": "ZrCpCl2", "name": "dichloro(cyclopentadienyl)zirconium", "formula": "C5H5Cl2Zr", "spin": "doublet", "⟨S²⟩_in_ωB97M-V": 0.752, "starts_relaxed": {"by the learned potential": 24, "by DFT, until clearly higher": 1}, "in_PBE0-D3(BJ)": {"bonds_to_the_centre": [{"ligand": "Cp", "count": 1, "binds": "by 5 of its 5 possible donor atoms", "distances_Å": {"Zr–C": [2.448, 2.454, 2.458, 2.497, 2.499]}, "sum_of_those_bonds'_orders": 1.37, "ligand's_intrinsic_charge_e": -0.26}, {"ligand": "Cl", "count": 2, "distances_Å": {"Zr–Cl": 2.365}, "bond_order": 0.95, "relaxed_force_constant_N_per_m": 207, "ligand's_intrinsic_charge_e": -0.4}], "angles_degrees": {"Cl–Zr–Cl": [119], "Cl–Zr–Cp": [119, 122]}, "centre's_charge_e": {"intrinsic": 1.06, "Bader": 1.85}, "centre's_intrinsic_spin_population": 1.0, "dipole_moment_D": 3.4, "highest_filled_level_eV": -5.38, "orbital_gap_eV": 3.21, "zero_point_energy_kJ_per_mol": 227.1, "entropy_at_298_K_J_per_mol_K": 407, "strongest_harmonic_infrared_bands_[cm⁻¹,km/mol]": [[375, 57], [392, 101], [816, 88], [834, 34], [1038, 30]], "atoms_Å": "Zr 0.000 0.000 0.000; C 1.746 -1.720 0.489; C 1.607 -1.681 -0.908; C 0.295 -2.099 -1.236; C -0.367 -2.420 -0.026; C 0.522 -2.163 1.044; H 2.620 -1.418 1.045; H 2.356 -1.343 -1.608; H -0.113 -2.192 -2.231; H -1.388 -2.757 0.066; H 0.316 -2.309 2.093; Cl -2.302 0.458 0.288; Cl 1.529 1.800 -0.157"}}, {"species": "Cl", "name": "chlorine atom", "formula": "Cl", "smiles": "[Cl]", "spin": "doublet", "⟨S²⟩_in_ωB97M-V": 0.752}], "run_times": ["search over shapes, conformers and spins, with the learned potential OrbMol-v2, 2 runs (13 to 14 atoms): 63 to 68 s each on 4 vCPUs (AMD EPYC).", "PBE0-D3(BJ) relaxations and vibrations, in the DFT code, 2 runs (13 to 14 atoms): 247 to 340 s each on 8 vCPUs (AMD EPYC).", "single points in four functionals, with PBE0's charges and bond orders, in the DFT code, 2 runs (13 to 14 atoms): 186 to 353 s each on 8 vCPUs (AMD EPYC).", "PBE0-D3(BJ) relaxations and vibrations, in the DFT code (1 atoms): 5 s on 4 vCPUs (Intel Xeon).", "single points in four functionals, with PBE0's charges and bond orders, in the DFT code (1 atoms): 7 s on 4 vCPUs (Intel Xeon).", "PBE0 single points without and with spin–orbit coupling, in the DFT code (14 atoms): 21 s on 8 vCPUs (AMD EPYC).", "CCSD(T) in a triple-zeta basis, and MP2 in a quadruple-zeta one, in the DFT code (14 atoms): 505 s on 16 vCPUs (AMD EPYC).", "PBE0 single points without and with spin–orbit coupling, in the DFT code, 2 runs (2 to 13 atoms): 3 to 180 s each on 4 vCPUs (AMD EPYC).", "CCSD(T) in a triple-zeta basis, and MP2 in a quadruple-zeta one, in the DFT code, in which at least one calculation stopped for want of memory (13 atoms): 283 s on 16 vCPUs (AMD EPYC).", "CCSD(T) in a triple-zeta basis, and MP2 in a quadruple-zeta one, in the DFT code (13 atoms): 905 s on 32 vCPUs (AMD EPYC).", "CCSD(T) in a triple-zeta basis, and MP2 in a quadruple-zeta one, in the DFT code (1 atoms): 4 s on 4 vCPUs (AMD EPYC).", "PBE0-D3(BJ) single points of the two unrelaxed fragments, in the DFT code (13 atoms): 27 s on 4 vCPUs (AMD EPYC)."]}